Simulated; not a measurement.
{"formula": "Ag2Au2Ga3", "space_group": "C2/m", "property": "orbital make-up of the electronic states", "method": {"name": "r²SCAN, with Löwdin's projections of the states", "program": "our DFT code", "known_error": "In our tests on 61 crystals, our DFT code and VASP agreed within 0.05 eV on a centre and 1 point on a share nine times in ten, but another choice of orbitals often changes a share by 10 to 60% of itself, and typically moves a centre by 0.1 eV, or by 0.3 for an early metal's d and 0.7 for a metal's p."}, "notes": ["Our DFT code projects the states on free atoms' orbitals, made orthogonal by Löwdin's method, and our own script averages over energy, so counts and shares are approximate.", "A shell's centre is the mean energy of the middle 80% of its filled states, over all its element's atoms, and its marks are the means around their 10% and 90% points. Its count includes its share of the bonds, so a formally empty shell has one too.", "Energies are from the Fermi level, and states are counted down to −12 eV, or −17 for Ga 4s and Ga 4p. A shell may have gaps between its marks, so its centre is a mean and needn't be a level. Weight in a distant band can pull a mark far out, and the centre too.", "Densities of states are of both spins, and are converged to about 5%, except beside narrow peaks and in dips. Those at the Fermi level are averaged over about 0.1 eV, so beside a steep edge they take in its tail.", "The rest of the states lies in shells that aren't named, such as most elements' outer s, or in no orbital, as between the atoms. Most metals' empty p shells aren't projected on, so their neighbours' counts and shares take in part of that weight.", "These states are calculated without spin–orbit coupling, which would split Au 5d."], "structure": {"cell": {"a": 9.536, "b": 4.169, "c": 6.907, "beta": 111.23}, "sites": [["Ag", "4i", 0.3129, 0, 0.1596], ["Au", "4i", 0.3775, 0, 0.7708], ["Ga", "2a", 0, 0, 0], ["Ga", "4i", 0.1227, 0, 0.4665]], "relaxed_in": "r²SCAN", "starting_structure": "a calculated one from the Alexandria database"}, "values": {"filled_shells": {"Ag 4d": {"electrons_per_atom": 9.8, "centre_eV": -4.68, "lower_mark_eV": -6.1, "upper_mark_eV": -3.6}, "Au 5d": {"electrons_per_atom": 9.6, "centre_eV": -5.41, "lower_mark_eV": -6.7, "upper_mark_eV": -3.7}, "Ga 4s": {"electrons_per_atom": 1.3, "centre_eV": -6.45, "lower_mark_eV": -9.7, "upper_mark_eV": -1.5}, "Ga 4p": {"electrons_per_atom": 2.3, "centre_eV": -3.84, "lower_mark_eV": -8.0, "upper_mark_eV": -0.7}}, "states_at_the_fermi_level_per_eV_per_atom": 0.24, "mean_states_per_eV_per_atom_in_ranges_from_the_fermi_level": {"−1.5 to 0 eV": 0.3, "−0.3 to 0 eV": 0.26, "0 to 0.3 eV": 0.23, "0 to 1.5 eV": 0.27}, "shares_at_the_fermi_level_percent": {"Ga 4p": 53, "Ga 4s": 11, "Au 5d": 7, "Ag 4d": 4, "the rest": 24}, "states_at_the_fermi_level_per_eV_per_atom_of_its_element": {"Ag 4d": 0.037, "Au 5d": 0.062, "Ga 4s": 0.062, "Ga 4p": 0.3}}, "ground_state": {"method": "r²SCAN", "program": "our DFT code", "energy_above_hull_meV_per_atom": 83, "magnetic_order": "none"}, "notes_on_the_results": {"notes": ["Within 1.5 eV of the Fermi level the density of states, per eV and atom and averaged over about 0.1 eV, is highest (0.34) at −1.45 eV. Within 1.5 eV of the Fermi level it is lowest (0.22) at +0.15 eV."]}, "run_times": {"this_property": ["Our DFT code, r²SCAN single point with density of states (7 atoms, 600 k-points, 2,890-point k-mesh for the density of states): 39 s on 16 vCPUs (Intel Xeon)."]}}